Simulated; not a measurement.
{"formula": "SrCd2As2", "space_group": "P-3m1", "property": "phonon spectrum", "method": {"name": "harmonic phonons by finite displacements in r²SCAN+rVV10", "program": "The DFT code for the forces and phonopy 4.13 for the interpolation, with our own scripts for the force constants and sums", "known_error": "In our tests of r²SCAN on insulators without moments, the highest optical frequency at Γ, without any longitudinal shift, was typically 1.3% from the measured one (91 crystals) and the entropy at 298 K 1.2% (62), with nine in ten within about 6 and 4%, but one soft polar mode was 30% too low."}, "notes": ["The force constants are from frozen waves at 4 distinct wavevectors, on a superlattice that is at least 8 Å across.", "The LO–TO splitting is from Born charges and ε∞ found by perturbation theory with r²SCAN.", "The optical frequencies at Γ are without the shift of the longitudinal modes.", "On a superlattice under 10 Å across the displacements may be off by 5% or more, since it has few of the long waves on which they rest.", "The sums over the modes are given whether or not the crystal survives to each temperature, and leave out anharmonicity and thermal expansion.", "An instability between the calculated wavevectors could be missed, as could a weak one to a uniform strain.", "The Debye temperature is that of a Debye spectrum with the same mean frequency, and can lie far from the usual one, which rests on the sound waves.", "The dispersion's lines are in the reciprocal axes of the conventional cell, and run from Γ up to the wave that doubles the primitive cell. A point with * is interpolated, which is least sure for the lowest branches, and can make a real mode imaginary. At ζ = 0 the longitudinal modes have their shift for that direction. On a superlattice under 10 Å across, a low mode with * can be off by half or more, as one was in our test of HfVGe."], "caution": "The crystal's structure or ground state is in some doubt; see the notes after the results.", "values": {"has_imaginary_modes": false, "highest_frequency_cm-1": 204, "optical_frequencies_at_gamma_cm-1": [63, 63, 98, 100, 100, 132, 147, 163, 163, 166, 170, 170], "highest_longitudinal_frequency_at_gamma_cm-1": 204, "frequencies_at_zone_boundary_cm-1": {"A": [37, 37, 50, 50, 67, 96, 104, 104, 114, 162, 162, 171, 171, 180, 188], "L": [50, 53, 76, 80, 82, 98, 99, 101, 140, 159, 164, 172, 176, 182, 187], "M": [54, 66, 69, 77, 82, 99, 100, 102, 140, 161, 165, 168, 179, 185, 185]}, "dispersion_cm-1": {"(ζ, 0, 0)": {"ζ = 0": [0, 0, 0, 63, 63, 98, 100, 101, 132, 147, 163, 166, 170, 170, 204], "ζ = 1/8*": [24, 25, 45, 65, 69, 93, 99, 103, 131, 146, 163, 165, 172, 173, 202], "ζ = 1/4*": [42, 47, 68, 78, 78, 88, 98, 106, 126, 149, 164, 165, 175, 178, 198], "ζ = 3/8*": [52, 62, 69, 80, 84, 88, 101, 112, 129, 157, 165, 167, 178, 182, 191], "ζ = 1/2": [54, 66, 69, 77, 82, 99, 100, 102, 140, 161, 165, 168, 179, 185, 185]}, "(ζ, ζ, 0)": {"ζ = 0": [0, 0, 0, 63, 63, 98, 100, 101, 132, 147, 163, 166, 170, 170, 204], "ζ = 1/6*": [48, 55, 75, 76, 80, 86, 97, 112, 122, 150, 163, 170, 175, 179, 195], "ζ = 1/4*": [64, 64, 78, 79, 81, 88, 98, 117, 130, 159, 163, 175, 177, 182, 187], "ζ = 1/3*": [70, 70, 72, 77, 77, 95, 96, 128, 128, 162, 162, 175, 175, 183, 186], "ζ = 1/2": [54, 66, 69, 77, 82, 99, 100, 102, 140, 161, 165, 168, 179, 185, 185]}, "(0, 0, ζ)": {"ζ = 0": [0, 0, 0, 63, 63, 98, 100, 100, 147, 163, 163, 166, 170, 170, 188], "ζ = 1/8*": [12, 12, 22, 61, 61, 98, 101, 101, 141, 163, 163, 170, 170, 170, 188], "ζ = 1/4*": [23, 23, 42, 58, 58, 98, 102, 102, 131, 162, 162, 171, 171, 175, 188], "ζ = 3/8*": [32, 32, 53, 53, 59, 97, 103, 103, 120, 162, 162, 171, 171, 179, 188], "ζ = 1/2": [37, 37, 50, 50, 67, 96, 104, 104, 114, 162, 162, 171, 171, 180, 188]}}, "density_of_states": {"bin_width_cm-1": 20, "percent_of_modes": [0, 1, 9, 17, 17, 9, 6, 7, 22, 12, 0]}, "mean_frequency_cm-1": 120, "mean_frequency_by_element_cm-1": {"Sr": 110, "Cd": 96, "As": 149}, "debye_temperature_of_the_mean_frequency_K": 230, "widest_gap_cm-1": 0, "zero_point_energy_meV_per_atom": 22.3, "vibrational_free_energy_meV_per_atom": {"50 K": 21, "100 K": 15, "200 K": -11, "298 K": -48, "600 K": -207, "1000 K": -478}, "vibrational_entropy_J_per_K_mol_atoms": {"50 K": 6.2, "100 K": 16.9, "200 K": 31.9, "298 K": 41.3, "600 K": 58.5, "1000 K": 71.2}, "isochoric_heat_capacity_J_per_K_mol_atoms": {"50 K": 11.1, "100 K": 19.3, "200 K": 23.3, "298 K": 24.2, "600 K": 24.7, "1000 K": 24.9}, "isochoric_specific_heat_at_298_K_J_per_g_K": 0.261, "mean_on_site_force_constant_N_per_m": {"Sr": 68, "Cd": 73, "As": 106}, "rms_displacement_along_one_axis_at_298_K_Å": {"Sr": 0.1, "Cd": 0.11, "As": 0.095}, "rms_displacement_along_one_axis_at_0_K_Å": {"Sr": 0.044, "Cd": 0.043, "As": 0.043}, "rms_displacement_by_axis_at_298_K_Å": {"Sr": {"c": 0.099, "perpendicular to c": 0.1}, "Cd": {"c": 0.113, "perpendicular to c": 0.108}, "As": {"c": 0.097, "perpendicular to c": 0.093}}}, "structure": {"cell": {"a": 4.454, "c": 7.401}, "sites": [["Sr", "1a", 0, 0, 0], ["Cd", "2d", "1/3", "2/3", 0.3682], ["As", "2d", "1/3", "2/3", 0.7499]], "relaxed_in": "r²SCAN+rVV10", "starting_structure": "a calculated one from the Materials Project"}, "ground_state": {"method": "r²SCAN+rVV10", "program": "dft", "energy_above_hull_meV_per_atom": 0, "magnetic_order": "none"}, "notes_on_the_results": {"notes": ["The zone's boundary is listed only where a wave doubles the cell. The softest mode there has 42% of its kinetic energy on Cd, 34% on As and 24% on Sr, and moves the atoms mostly perpendicular to c.", "The spectrum has no gap wider than 6 cm⁻¹.", "The remaining notes are on the crystal's structure and ground state.", "At its size, the gap in r²SCAN+rVV10 is typically 20 to 40% too narrow, by our tests, and can be under half the real one."]}, "run_times": {"this_property": ["r²SCAN+rVV10 single point (5 atoms, 576 k-points): 15 s on 4 vCPUs (AMD EPYC).", "r²SCAN+rVV10 single point, 22 runs: from 15 s (5 atoms, 576 k-points) to 31 s (10 atoms, 288 k-points) on 16 vCPUs (AMD EPYC), summing to 8.5 min.", "r²SCAN DFPT permittivity and Born charges with their ground state (5 atoms, 375 k-points, further k-points of its own for the field's response): 41 s on 4 vCPUs (Intel Xeon 6975P-C).", "phonopy, phonon spectrum and thermal properties from given force constants (5 atoms): 2 s on 4 vCPUs (AMD EPYC).", "phonopy, phonon density of states from given force constants (5 atoms): 2 s on 4 vCPUs (AMD EPYC).", "phonopy, phonon dispersion from given force constants (5 atoms): 2 s on 4 vCPUs (AMD EPYC).", "Together these used 2.3 vCPU-hours."]}}